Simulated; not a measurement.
{"formula": "Y6ZnTe3Se2", "space_group": "C2/m", "property": "optical response and colour of a metal", "method": {"name": "r²SCAN+rVV10", "program": "dft", "known_error": "In our tests on 21 metals, its reflectance near 633 nm missed the measured one by 4 percentage points in the median, but by 19 to 28 in copper, TiN and AuAl₂, and in an earlier test by 38 in VN."}, "notes": ["The spectrum is that of independent particles, without local fields or spin–orbit coupling. The free electrons' damping isn't calculated, but taken as 0.1 eV. The transitions between bands are smeared by 0.1 eV, and their lifetimes, which would smooth peaks and dips, are left out.", "A reflectance is a flat surface's at normal incidence, and the colour is that of its mirror reflection in daylight. They and ε are means over polarisations. The film is free-standing and has that mean ε, and the sunlight is AM1.5G. The sphere is far smaller than the wavelength, and a value for a range is a mean over photon energy. The dip is the lowest clear local minimum from 390 to 750 nm, and its place is only rough.", "The lowest plasmon is taken as the first energy at which ε₁ rises through zero with an ε₂ under 2, or under 5 if that zero is sharp. The strongest peak of energy loss can lie far higher. Over 8 eV ε₁ often grazes zero, so the plasmon can be many eV wide, and another zero could have counted. Its energy hasn't been tested against measurement."], "values": {"unscreened_plasma_energy_of_free_electrons_eV": 3.16, "least_unscreened_plasma_energy_over_polarisations_eV": 2.66, "polarisation_of_plasmon_and_onset": "in the direction in which the crystal conducts best", "lowest_plasmon_eV": 15.82, "interband_onset_eV": null, "reflectance_percent": {"450 nm": 25, "550 nm": 29, "633 nm": 33, "650 nm": 33}, "permittivity_at_633_nm": {"ε1": 1.9, "ε2": 7.3}, "dip_in_reflectance": {"wavelength_nm": 440, "reflectance_percent": 25}, "interband_ε2": {"0.5 eV": 19, "0.75 eV": 14, "1 eV": 17, "1.25 eV": 14, "1.5 eV": 10, "2 eV": 7.0, "3 eV": 5.5, "5 eV": 7.8}, "colour_CIELAB": {"L*": 61, "a*": 2, "b*": 6, "C*": 7}, "sunlight_absorbed_by_an_opaque_piece_percent": 60, "daylight_through_a_10_nm_film_percent": 53, "width_of_hyperbolic_range_eV": 0.0, "absorption_of_a_small_sphere_in_water_um2_per_um3": {"400 to 700 nm": 19, "700 to 1350 nm": 12}, "mean_interband_ε2_from_800_to_2500_nm": 15}, "structure": {"cell": {"a": 7.269, "b": 12.565, "c": 7.41, "beta": 108.94}, "sites": [["Y", "4i", 0.2467, 0, 0.7757], ["Y", "8j", 0.2343, 0.161, 0.2214], ["Zn", "2a", 0, 0, 0], ["Te", "2d", 0, 0.5, 0.5], ["Te", "4h", 0, 0.1716, 0.5], ["Se", "4g", 0, 0.3344, 0]], "relaxed_in": "r²SCAN+rVV10", "starting_structure": "a calculated one from the Alexandria database"}, "ground_state": {"method": "r²SCAN+rVV10", "program": "dft", "energy_above_hull_meV_per_atom": 0, "magnetic_order": "none"}, "notes_on_the_results": {"notes": ["The free electrons' plasma energy is 3.16 eV (3.4 along b, 3.4 at 3° from a and 2.7 nearly perpendicular to the ab plane). The plasmon is given for light polarised in the direction in which the crystal conducts best. That polarisation's ε₁ first rises through zero at 1.73 eV, but with an ε₂ of 7.5 that is too damped to count as a plasmon. The lowest zero that is sharp, or has little loss, is the plasmon at 15.82 eV.", "Up to 8 eV, the mean ε₂ of the transitions between bands has a local peak of 8.0 at 4.8 eV. For light polarised in the direction in which the crystal conducts best, the ε₂ of the transitions between bands is already over 1 at 0.3 eV, the lowest energy that is looked at, so no onset is given. A clear window, in which it stays under 1 just above the plasmon, is looked for only where the plasmon lies under 5 eV.", "At 633 nm, depending on the polarisation, the reflectance runs from 32 to 34%, a contrast of 2 points.", "The absorption of a small sphere of it in water has no strong, clear peak between 0.5 and 5 eV, but rises to 40 μm² per μm³ by 5 eV. The sphere's plasmon needs ε₁ near −3.5 and a small ε₂.", "From 0.73 eV to 1.34 eV, ε₁ is negative for one polarisation and positive for another, and that is the widest of several such stretches. But to count as hyperbolic it has to be larger in size than ε₂ in both, and no such range is 0.05 eV wide. Within that stretch it comes nearest at 0.92 eV, where ε is −4.3 + 17i along b and 4.3 + 18i at 8° from c."]}, "run_times": {"this_property": ["r²SCAN+rVV10 single point with independent-particle optics (12 atoms, 192 k-points, 199 bands, k·p interpolation between the k-points): 76 s on 16 vCPUs (AMD EPYC)."]}}